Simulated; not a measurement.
{"formula": "MgGa2O4", "space_group": "P4_122", "property": "point defect", "of": {"defect": "N on O's site", "site": ["O", "8d", 0.258, 0.4865, 0.9899]}, "method": {"name": "r²SCAN supercell at one k-point, searched from several starting structures in PBEsol, corrected for its size, and set against HSE06's band edges", "program": "VASP 6.6.1, with our DFT code for the band edges and the permittivity, and pydefect 0.10.1 for the correction", "known_error": "Twenty-four acceptors' levels were 0.26 eV from measured ones on average, and mostly too deep; formation energies were 0.5 eV off for Schottky and Frenkel pairs, nearly all in halides, and a like calculation of neutral oxygen vacancies was 0.8 eV off."}, "notes": ["Charges from +1 to −1 were calculated, in a supercell of 112 atoms whose images lie 11.7 Å apart. There, at one mean-value k-point, away from Γ, VASP relaxed eleven defect structures with PBEsol, and then, with r²SCAN, the best at each charge that the defect held. A relaxation stops, often at its first step in the second functional, once it is predicted to gain under 4 meV more in the first or 8 meV in the second, and that gain is counted. One that runs out of steps may have up to 50 meV left. The size correction (after Kumagai and Oba) uses a static permittivity of 9.5 to 9.6 by axis. Of two sites it is on the one that is lowest at a charge of −1, by 0.53 eV in PBEsol. Its other charges were started only there, and on another site its levels may differ.", "N₂ and O₂ are taken as no richer than at 1000 K and 1 bar, and all else is at 0 K.", "Each charge's spin was chosen at a k-point that splits degenerate levels, and in PBEsol unless another came close there, so a higher one may be the true one. Only the nearest neighbours are listed, so longer bonds may be left out. HSE06 often makes so wide a gap too narrow, by a few tenths of an eV or, in the widest, by over 2 eV, so levels may lie further from one edge or both than is given, and one just inside the true gap may be missed. The edges' error also passes into the formation energies of charged states, and of those with a shallow or localised carrier.", "The remaining notes are on the crystal's structure and ground state.", "The gap in r²SCAN is typically 20 to 30% too narrow, by our tests."], "values": {"host_band_gap_eV": 4.76, "stable_charges": [1, 0, -1], "transition_levels": [{"charges": "+1/0", "above_valence_band_eV": 1.28, "below_conduction_band_eV": 3.47}, {"charges": "0/-1", "above_valence_band_eV": 2.57, "below_conduction_band_eV": 2.18}], "formation_energy_with_fermi_level_at_valence_band_top_eV": {"+1": 1.25, "0": 2.54, "-1": 5.11}, "formation_energy_with_fermi_level_in_mid_gap_eV": 2.54, "growth_for_these_energies": {"favours_the_defect": "most", "chemical_potentials_from_elements_at_0_K_eV": {"N": -1.03, "O": -3.42}, "in_equilibrium_with": ["N₂ gas at 1000 K and 1 bar", "solid MgO from the Materials Project", "solid GaN from the Materials Project"]}, "unpaired_electrons": {"+1": 2, "0": 1, "-1": 0}, "capture_of_a_carrier": {"charge_before": -1, "captures": "hole", "zero_phonon_line_eV": 2.57, "relaxation_energy_eV": 1.06, "mean_phonon_energy_meV": 59, "huang_rhys_factor": 17.8, "classical_barrier_to_nonradiative_capture_eV": 0.54, "emission_peak_if_radiative_eV": 1.51, "emission_width_at_300_K_eV": 0.65}}, "structure": {"cell": {"a": 5.849, "c": 8.264}, "sites": [["Mg", "4a", 0, 0.2448, 0], ["Ga", "4b", 0.5, 0.2427, 0], ["Ga", "4c", 0.2533, 0.2533, 0.375], ["O", "8d", 0.0106, 0.2579, 0.751], ["O", "8d", 0.258, 0.4865, 0.9899]], "relaxed_in": "r²SCAN", "starting_structure": "a calculated one from the Open Quantum Materials Database"}, "ground_state": {"method": "r²SCAN", "program": "our DFT code", "energy_above_hull_meV_per_atom": 0, "magnetic_order": "none"}, "notes_on_the_results": {"notes": ["Aligned by the mean electrostatic potential, HSE06's valence-band top lies 0.81 eV below r²SCAN's, and its conduction-band bottom 0.29 eV above r²SCAN's, whose gap is 3.66 eV with the supercell's settings. Unless it is said below, a deep level stays put while those edges move, so its depth changes by that edge's shift.", "At a charge of −1, it has 3 Ga at 1.84 to 1.91 Å and 1 Mg at 2.05 Å, where O had 3 Ga at 1.89 to 2.01 Å and 1 Mg at 2.07 Å. At a charge of 0, with one unpaired electron and 72% of the atoms' spin on one N, it has 3 Ga at 1.91 to 2.01 Å and 1 Mg at 2.21 Å, where O had 3 Ga at 1.89 to 2.01 Å and 1 Mg at 2.07 Å. At a charge of +1, with two unpaired electrons and 69% of the atoms' spin on one N, it has 3 Ga at 1.95 to 2.18 Å and 1 Mg at 2.28 Å, where O had 3 Ga at 1.89 to 2.01 Å and 1 Mg at 2.07 Å.", "At a charge of −1 the defect can capture a hole from the valence-band top, which frees 2.57 eV. The atoms then move, by 1.8 amu^½ Å in mass-weighted distance, and give 1.06 eV to phonons, so the emission peaks at 1.51 eV. Of that relaxation, 0.34 eV is the correction for the cell's size, mostly for the ions' polarisation beyond it. The motion and its forces are only those within the cell. By the forces that set off that motion, the phonons' mean energy is 59 meV, and so the Huang–Rhys factor is 18. That makes the band 0.59 eV wide at half its height in the cold, and 0.65 eV at 300 K. The two states' parabolas cross 0.54 eV up, which is the classical barrier to capture without light. Any error in HSE06's gap passes into these energies. Stiff modes rule the phonons' mean energy, so the Huang–Rhys factor is a lower bound. The hole is taken from its band's edge, though by this method it first traps itself in this crystal, by 0.57 eV, which would lower the zero-phonon line by as much. In our tests in GaN, this method's emission peaks were 0.15 to 0.9 eV too low."]}, "run_times": {"this_property": ["Our DFT code, r²SCAN single point (28 atoms, 36 k-points): 18 s on 4 vCPUs (AMD EPYC).", "Our DFT code, HSE06 single point (28 atoms, 32 k-points): 75 s on 16 vCPUs (AMD EPYC).", "Our DFT code, r²SCAN single point with band energies (28 atoms, 64 k-points, bands at 4 k-points): 19 s on 4 vCPUs (Intel Xeon).", "Our DFT code, r²SCAN DFPT Γ-point phonons, permittivity and Born charges with their ground state (28 atoms, 36 k-points, further k-points of its own for the field's response): 76 s on 16 vCPUs (AMD EPYC).", "pydefect, finite-size charge corrections, 11 runs: 2 to 3 s each on 4 vCPUs (AMD EPYC), summing to 25 s.", "Its runs, timed or not, include those on the perfect crystal, and any on an element, but not those behind its hull of competing phases."]}}